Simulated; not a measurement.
{"formula": "Sr6CaSn(BO3)6", "space_group": "R-3", "property": "infrared spectrum", "method": {"name": "r²SCAN, from the harmonic vibrations at Γ and the Born charges", "program": "dft", "known_error": "In our tests of r²SCAN on 200 measured infrared and Raman lines of 41 crystals, half of the frequencies were within 1.6% and nine in ten within 7%, soft ones worst, but no intensity was compared with a measurement."}, "notes": ["By symmetry, the optical modes are 15Ag + 15Eg, seen in Raman spectra alone; and 16Au + 16Eu, seen in infrared spectra alone.", "Only a few kinds of bond are examined in naming a mode's motion, so it may also stretch others.", "The lines are at their harmonic, transverse frequencies. Stability away from Γ wasn't calculated. Intensities are areas, averaged over directions and for a mole of the formula as it's written. A relative one has the largest as 100, and is null where symmetry forbids the line. Brackets give the direction of the field that is absorbed. Only the main shares of the kinetic energy are given.", "The values leave out spin–orbit coupling.", "The remaining notes are on the crystal's structure and ground state.", "The gap in r²SCAN is typically 20 to 30% too narrow, by our tests."], "caution": "Some of these results are doubtful; see the notes after them.", "structure": {"cell": {"a": 12.309, "c": 9.203}, "sites": [["Sr", "18f", 0.034, 0.466, 0.3078], ["Ca", "3a", 0, 0, 0], ["Sn", "3b", 0, 0, 0.5], ["B", "18f", 0.0575, 0.1929, 0.2402], ["O", "18f", 0.0091, 0.2636, 0.188], ["O", "18f", 0.031, 0.8675, 0.1598], ["O", "18f", 0.0362, 0.1587, 0.388]], "relaxed_in": "r²SCAN", "starting_structure": "a calculated one from the Materials Cloud three-dimensional crystals database, as copied in the data set Massive Atomic Diversity"}, "values": {"infrared_active_lines": 32, "strongest_line_cm-1": 1176, "its_intensity_km_per_mol": 6398, "total_intensity_km_per_mol": 22700, "highest_polar_longitudinal_frequency_cm-1": 1373, "lines": [{"frequency_cm-1": 85, "symmetry": "Eu (⊥ c)", "relative_intensity": 4, "raman_active": false, "kinetic_energy": "Sr 79%"}, {"frequency_cm-1": 89, "symmetry": "Au (∥ c)", "relative_intensity": 0, "raman_active": false, "kinetic_energy": "Sr 87%"}, {"frequency_cm-1": 94, "symmetry": "Ag", "relative_intensity": null, "raman_active": true, "kinetic_energy": "Sr 96%"}, {"frequency_cm-1": 95, "symmetry": "Eg", "relative_intensity": null, "raman_active": true, "kinetic_energy": "Sr 93%"}, {"frequency_cm-1": 99, "symmetry": "Ag", "relative_intensity": null, "raman_active": true, "kinetic_energy": "Sr 70%, O 29%"}, {"frequency_cm-1": 116, "symmetry": "Au (∥ c)", "relative_intensity": 4, "raman_active": false, "kinetic_energy": "O 46%, Sr 31%"}, {"frequency_cm-1": 124, "symmetry": "Eu (⊥ c)", "relative_intensity": 3, "raman_active": false, "kinetic_energy": "Sr 75%"}, {"frequency_cm-1": 133, "symmetry": "Eg", "relative_intensity": null, "raman_active": true, "kinetic_energy": "Sr 92%"}, {"frequency_cm-1": 140, "symmetry": "Ag", "relative_intensity": null, "raman_active": true, "kinetic_energy": "O 65%, Sr 25%", "motion": "shifts BO₃ groups"}, {"frequency_cm-1": 144, "symmetry": "Au (∥ c)", "relative_intensity": 0, "raman_active": false, "kinetic_energy": "Sr 62%, Sn 21%"}, {"frequency_cm-1": 146, "symmetry": "Ag", "relative_intensity": null, "raman_active": true, "kinetic_energy": "Sr 76%, O 22%"}, {"frequency_cm-1": 150, "symmetry": "Eu (⊥ c)", "relative_intensity": 2, "raman_active": false, "kinetic_energy": "O 37%, Sn 30%, Sr 18%"}, {"frequency_cm-1": 168, "symmetry": "Eg", "relative_intensity": null, "raman_active": true, "kinetic_energy": "Sr 83%, O 15%"}, {"frequency_cm-1": 181, "symmetry": "Eg", "relative_intensity": null, "raman_active": true, "kinetic_energy": "O 78%", "motion": "shifts BO₃ groups"}, {"frequency_cm-1": 182, "symmetry": "Au (∥ c)", "relative_intensity": 0, "raman_active": false, "kinetic_energy": "O 49%, Ca 29%"}, {"frequency_cm-1": 187, "symmetry": "Eu (⊥ c)", "relative_intensity": 13, "raman_active": false, "kinetic_energy": "O 58%, Sr 20%"}, {"frequency_cm-1": 194, "symmetry": "Eu (⊥ c)", "relative_intensity": 10, "raman_active": false, "kinetic_energy": "O 54%, Sr 19%, Ca 17%"}, {"frequency_cm-1": 201, "symmetry": "Ag", "relative_intensity": null, "raman_active": true, "kinetic_energy": "O 77%, Sr 20%", "motion": "turns BO₃ groups"}, {"frequency_cm-1": 208, "symmetry": "Au (∥ c)", "relative_intensity": 0, "raman_active": false, "kinetic_energy": "Sr 36%, O 28%, Sn 28%"}, {"frequency_cm-1": 209, "symmetry": "Eg", "relative_intensity": null, "raman_active": true, "kinetic_energy": "O 83%", "motion": "turns BO₃ groups"}, {"frequency_cm-1": 219, "symmetry": "Eu (⊥ c)", "relative_intensity": 6, "raman_active": false, "kinetic_energy": "O 60%, Sr 19%, Ca 18%"}, {"frequency_cm-1": 231, "symmetry": "Au (∥ c)", "relative_intensity": 4, "raman_active": false, "kinetic_energy": "O 79%"}, {"frequency_cm-1": 234, "symmetry": "Ag", "relative_intensity": null, "raman_active": true, "kinetic_energy": "O 84%"}, {"frequency_cm-1": 236, "symmetry": "Eu (⊥ c)", "relative_intensity": 7, "raman_active": false, "kinetic_energy": "O 74%", "motion": "turns BO₃ groups"}, {"frequency_cm-1": 244, "symmetry": "Eg", "relative_intensity": null, "raman_active": true, "kinetic_energy": "O 87%", "motion": "turns BO₃ groups"}, {"frequency_cm-1": 261, "symmetry": "Au (∥ c)", "relative_intensity": 13, "raman_active": false, "kinetic_energy": "O 75%"}, {"frequency_cm-1": 267, "symmetry": "Ag", "relative_intensity": null, "raman_active": true, "kinetic_energy": "O 80%", "motion": "shifts BO₃ groups"}, {"frequency_cm-1": 274, "symmetry": "Eg", "relative_intensity": null, "raman_active": true, "kinetic_energy": "O 89%"}, {"frequency_cm-1": 278, "symmetry": "Au (∥ c)", "relative_intensity": 9, "raman_active": false, "kinetic_energy": "O 64%, Ca 27%"}, {"frequency_cm-1": 289, "symmetry": "Eg", "relative_intensity": null, "raman_active": true, "kinetic_energy": "O 86%"}, {"frequency_cm-1": 292, "symmetry": "Eu (⊥ c)", "relative_intensity": 8, "raman_active": false, "kinetic_energy": "O 61%, Ca 25%"}, {"frequency_cm-1": 314, "symmetry": "Eu (⊥ c)", "relative_intensity": 2, "raman_active": false, "kinetic_energy": "O 79%"}, {"frequency_cm-1": 321, "symmetry": "Eg", "relative_intensity": null, "raman_active": true, "kinetic_energy": "O 92%", "motion": "turns BO₃ groups"}, {"frequency_cm-1": 329, "symmetry": "Au (∥ c)", "relative_intensity": 0, "raman_active": false, "kinetic_energy": "O 71%, Ca 20%"}, {"frequency_cm-1": 357, "symmetry": "Ag", "relative_intensity": null, "raman_active": true, "kinetic_energy": "O 88%", "motion": "turns BO₃ groups"}, {"frequency_cm-1": 360, "symmetry": "Ag", "relative_intensity": null, "raman_active": true, "kinetic_energy": "O 91%"}, {"frequency_cm-1": 373, "symmetry": "Au (∥ c)", "relative_intensity": 5, "raman_active": false, "kinetic_energy": "O 85%"}, {"frequency_cm-1": 374, "symmetry": "Eu (⊥ c)", "relative_intensity": 9, "raman_active": false, "kinetic_energy": "O 70%, Sn 24%"}, {"frequency_cm-1": 582, "symmetry": "Eg", "relative_intensity": null, "raman_active": true, "kinetic_energy": "O 92%", "motion": "bends BO₃ groups"}, {"frequency_cm-1": 583, "symmetry": "Eu (⊥ c)", "relative_intensity": 3, "raman_active": false, "kinetic_energy": "O 92%", "motion": "bends BO₃ groups"}, {"frequency_cm-1": 583, "symmetry": "Ag", "relative_intensity": null, "raman_active": true, "kinetic_energy": "O 93%", "motion": "bends BO₃ groups"}, {"frequency_cm-1": 586, "symmetry": "Au (∥ c)", "relative_intensity": 0, "raman_active": false, "kinetic_energy": "O 91%", "motion": "bends BO₃ groups"}, {"frequency_cm-1": 623, "symmetry": "Eg", "relative_intensity": null, "raman_active": true, "kinetic_energy": "O 89%", "motion": "bends BO₃ groups"}, {"frequency_cm-1": 623, "symmetry": "Au (∥ c)", "relative_intensity": 0, "raman_active": false, "kinetic_energy": "O 88%", "motion": "bends BO₃ groups"}, {"frequency_cm-1": 627, "symmetry": "Ag", "relative_intensity": null, "raman_active": true, "kinetic_energy": "O 85%, B 15%", "motion": "bends BO₃ groups"}, {"frequency_cm-1": 639, "symmetry": "Eu (⊥ c)", "relative_intensity": 1, "raman_active": false, "kinetic_energy": "O 87%", "motion": "bends BO₃ groups"}, {"frequency_cm-1": 733, "symmetry": "Eu (⊥ c)", "relative_intensity": 18, "raman_active": false, "kinetic_energy": "B 79%, O 20%", "motion": "bends BO₃ groups"}, {"frequency_cm-1": 740, "symmetry": "Au (∥ c)", "relative_intensity": 2, "raman_active": false, "kinetic_energy": "B 77%, O 23%", "motion": "bends BO₃ groups"}, {"frequency_cm-1": 750, "symmetry": "Eg", "relative_intensity": null, "raman_active": true, "kinetic_energy": "B 77%, O 23%", "motion": "bends BO₃ groups"}, {"frequency_cm-1": 754, "symmetry": "Ag", "relative_intensity": null, "raman_active": true, "kinetic_energy": "B 75%, O 25%", "motion": "bends BO₃ groups"}, {"frequency_cm-1": 927, "symmetry": "Au (∥ c)", "relative_intensity": 5, "raman_active": false, "kinetic_energy": "O 98%", "motion": "stretches B–O symmetrically"}, {"frequency_cm-1": 930, "symmetry": "Eg", "relative_intensity": null, "raman_active": true, "kinetic_energy": "O 98%", "motion": "stretches B–O symmetrically"}, {"frequency_cm-1": 940, "symmetry": "Eu (⊥ c)", "relative_intensity": 0, "raman_active": false, "kinetic_energy": "O 99%", "motion": "stretches B–O symmetrically"}, {"frequency_cm-1": 949, "symmetry": "Ag", "relative_intensity": null, "raman_active": true, "kinetic_energy": "O 100%", "motion": "stretches B–O symmetrically"}, {"frequency_cm-1": 1165, "symmetry": "Eg", "relative_intensity": null, "raman_active": true, "kinetic_energy": "B 73%, O 27%", "motion": "stretches B–O antisymmetrically"}, {"frequency_cm-1": 1176, "symmetry": "Au (∥ c)", "relative_intensity": 100, "raman_active": false, "kinetic_energy": "B 75%, O 25%", "motion": "stretches B–O antisymmetrically"}, {"frequency_cm-1": 1218, "symmetry": "Eu (⊥ c)", "relative_intensity": 29, "raman_active": false, "kinetic_energy": "B 71%, O 29%", "motion": "stretches B–O antisymmetrically"}, {"frequency_cm-1": 1269, "symmetry": "Ag", "relative_intensity": null, "raman_active": true, "kinetic_energy": "B 69%, O 31%", "motion": "stretches B–O antisymmetrically"}, {"frequency_cm-1": 1317, "symmetry": "Eu (⊥ c)", "relative_intensity": 95, "raman_active": false, "kinetic_energy": "B 74%, O 26%", "motion": "stretches B–O antisymmetrically"}, {"frequency_cm-1": 1331, "symmetry": "Eg", "relative_intensity": null, "raman_active": true, "kinetic_energy": "B 73%, O 27%", "motion": "stretches B–O antisymmetrically"}, {"frequency_cm-1": 1334, "symmetry": "Ag", "relative_intensity": null, "raman_active": true, "kinetic_energy": "B 74%, O 26%", "motion": "stretches B–O antisymmetrically"}, {"frequency_cm-1": 1347, "symmetry": "Au (∥ c)", "relative_intensity": 0, "raman_active": false, "kinetic_energy": "B 73%, O 27%", "motion": "stretches B–O antisymmetrically"}]}, "ground_state": {"method": "r²SCAN", "program": "dft", "energy_above_hull_meV_per_atom": 0, "magnetic_order": "none"}, "notes_on_the_results": {"notes": ["The second strongest line, at 1317 cm⁻¹, is 95% as strong as the strongest, so a small error could make them change places.", "The Born charges, as means over directions and each element's atoms, are 2.50 for Sr, 2.39 for Ca, 3.99 for Sn, 2.04 for B and −1.87 for O. A line's dipole needn't follow from the mean Born charges, since their principal values run from 0.69 to 2.82 for B and from −2.80 to −1.34 for O."]}, "run_times": {"this_property": ["r²SCAN DFPT Γ-point phonons, permittivity and Born charges with their ground state (32 atoms, 3×3×3 k-mesh, further k-points of its own for the field's response): 58 s on 16 vCPUs (AMD EPYC)."]}}